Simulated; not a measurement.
{"formula": "C12H14O16Zn3", "space_group": "P-1", "property": "band gap", "method": {"name": "HSE06, without phonons or spin–orbit coupling, but for the values that name the coupling", "program": "dft"}, "notes": ["HSE06's band edges were sought on its k-mesh, at points where the ground state's bands lie at or near their edges, and where its own levels pointed to a narrower gap. So a place that symmetry doesn't fix is usually taken from those bands, and is only rough.", "Coordinates of k are in the reciprocal axes of the conventional cell."], "structure": {"cell": {"a": 6.369, "b": 6.989, "c": 9.673, "alpha": 84.36, "beta": 77.54, "gamma": 79.83}, "sites": [["Zn", "1a", 0, 0, 0], ["Zn", "2i", 0.4464, 0.7684, 0.3392], ["H", "2i", 0.0639, 0.4574, 0.7357], ["H", "2i", 0.1169, 0.408, 0.3618], ["H", "2i", 0.2093, 0.5092, 0.056], ["H", "2i", 0.2124, 0.7672, 0.8141], ["H", "2i", 0.2748, 0.0504, 0.6134], ["H", "2i", 0.3338, 0.1841, 0.4793], ["H", "2i", 0.4071, 0.3389, 0.1186], ["C", "2i", 0.0076, 0.6058, 0.6964], ["C", "2i", 0.0832, 0.2657, 0.1785], ["C", "2i", 0.1734, 0.0573, 0.2294], ["C", "2i", 0.1972, 0.6792, 0.5956], ["C", "2i", 0.2617, 0.353, 0.073], ["C", "2i", 0.3304, 0.2684, 0.9289], ["O", "2i", 0.0898, 0.7441, 0.8939], ["O", "2i", 0.133, 0.9148, 0.177], ["O", "2i", 0.2516, 0.6178, 0.4719], ["O", "2i", 0.2839, 0.1089, 0.9049], ["O", "2i", 0.2951, 0.7971, 0.6381], ["O", "2i", 0.2917, 0.0408, 0.3215], ["O", "2i", 0.3022, 0.1833, 0.5825], ["O", "2i", 0.4416, 0.3691, 0.8333]], "relaxed_in": "r²SCAN+rVV10", "starting_structure": "a measured one from the Crystallography Open Database"}, "values": {"band_gap_eV": 6.52, "gap_type": "indirect", "valence_top_at": "near k = (−0.19, 0.22, 0.3)", "conduction_bottom_at": "near k = (0.19, −0.04, 0.21)", "least_direct_gap_eV": 6.55, "least_direct_gap_at": "near k = (0.14, −0.08, 0.19)", "band_gap_with_spin_orbit_eV": 6.52}, "ground_state": {"method": "r²SCAN+rVV10", "program": "dft", "energy_above_hull_meV_per_atom": 123, "band_gap_eV": 5.07, "magnetic_order": "none"}, "notes_on_the_results": {"notes": ["Spin–orbit coupling doesn't change the gap in r²SCAN on this structure, and so is taken not to change HSE06's.", "The remaining notes are on the crystal's structure and ground state.", "Its volume ends 6% smaller than in the measured structure from which it began. The calculation leaves out thermal and zero-point expansion."], "on_the_method": {"known_error": "In our tests on 19 crystals other than halides to which it gave over 6 eV, HSE06 missed the measured gap, mostly an edge of absorption, by 0.65 eV on average, and was usually too narrow."}}, "run_times": {"this_property": ["HSE06 single point with band energies (45 atoms, 18 k-points, bands at 11 k-points): 54 s on 16 vCPUs (AMD EPYC).", "r²SCAN single point, 2 runs (45 atoms): 9 s (30 k-points) and 18 s (108 k-points) on 16 vCPUs (AMD EPYC).", "r²SCAN single point with band energies, 3 runs (45 atoms, 30 k-points): from 19 s (bands at 60 k-points) to 25 s (bands at 115 k-points) on 16 vCPUs (AMD EPYC), summing to 67 s.", "r²SCAN+SOC single point with band energies (45 atoms, 30 k-points, with a search for the band edges over many further k-points): 38 s on 16 vCPUs (AMD EPYC).", "Together these used 50 vCPU-minutes.", "Of these, the runs added for a study of the band edges with spin–orbit coupling (methods run: r²SCAN, r²SCAN+SOC) used 35 vCPU-minutes.", "A calculation may also rest on runs that weren't added for it."]}}